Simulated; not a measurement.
{"fragment": "CH2CHCHO", "formula": "C3H4O", "face": "Rh(111)", "about": "Part of a network of reactions for the thermal atomic layer deposition of Rh on itself. The slab was cut from the crystal at rev-vdW-DF2's lattice (a = 3.811 Å), and is 6.6 Å thick, with its lowest 50% of atoms held. In rev-vdW-DF2's tests of this slab with Cl, CO and an adatom, a finer k-mesh than the energies' moved an energy of adsorption by up to 0.01 eV (0.6%), a wider cell (where the site was the same) by 0.04 eV (2.1%), and more held layers by 0.06 eV (3.0%), where the percentages are of those energies' mean size. The clean slab has no moment in rev-vdW-DF2, but r²SCAN+rVV10 has a magnetic state that is 3 meV an atom lower, which isn't used.", "method": "Plane-wave PAW DFT. rev-vdW-DF2 made the structures and vibrations, from starts that learned potentials proposed, and r²SCAN+rVV10, optB88-vdW and RPBE are single points on those structures. optB88-vdW is close kin to rev-vdW-DF2, so their agreement shows little, and RPBE has no dispersion, so it binds large fragments too weakly. A star marks what is adsorbed. Each fragment is alone in its cell on a clean face, where a film that grows is crowded and rough. Energies are electronic, with no zero-point energy unless they say so. The slab is Rh64, with its lowest 32 atoms held, in a cell of 1.01 nm² by 22.5 Å, with a dipole correction. Its k-mesh is 2×2 shifted for structures and 3×3 shifted for energies, which are extrapolated from a Gaussian smearing of 0.2 eV. Each energy had a search for lower electronic states. rev-vdW-DF2's also tested for a magnet, and the other methods have spin only where it found one. Free molecules and solids were relaxed in rev-vdW-DF2 too, in cells and meshes of their own, and each method has one cutoff for them and the slab. Atoms count as bonded within 1.22 times the sum of their covalent radii plus 0.1 Å, and hollows of different stacking aren't told apart. Wavenumbers are with the slab held still, so by the reduced mass the stretch of a bond to one of its atoms is too low, by up to about half where that atom is much the lighter.", "search": "The learned potential PET-MAD relaxed 56 starts, which were made by docking it at random sites. It then tried 32 changes to the lowest. Another learned potential relaxed 96 more starts. DFT relaxed 5 of the proposed structures.", "known_errors": ["Against 9 binding energies of H, O and small molecules on Ru, Rh and Ir, derived from measurements, the mean absolute error was 0.33 eV (29% of the mean size) in rev-vdW-DF2, 0.49 (43%) in r²SCAN+rVV10, 0.33 (29%) in optB88-vdW and 0.29 (25%) in RPBE. In rev-vdW-DF2, all of them were too strong. RPBE's error is mostly that of NH₃ and two alkanes, which it binds too weakly or not at all. In rev-vdW-DF2, 7 differences between them of over 0.2 eV (0.61 on average) were 25% off, and 100% had the right sign. So rev-vdW-DF2 missed our pass mark (0.2 eV and 25%, with differences under 50% off and 85% right in sign). Trends between faces are barely tested. No measured case had a halogen, a precursor or a large ligand, or was on Mo or a compound.", "A random 75 early fragments were searched again, about three times as hard and from another seed. In rev-vdW-DF2 that found a state over 0.1 eV lower (3% of a mean formation energy) in 6 of them, by at most 0.8 eV. The larger ones among them had had about 50 to 65 starts on PET-MAD, where later ones have 112."], "adsorption_energy_eV": {"reaction": "CH2CHCHO(g) → CH2CHCHO*", "rev-vdW-DF2": -2.13, "r²SCAN+rVV10": -2.55, "optB88-vdW": -2.05, "RPBE": -0.77, "range": "1.78 eV, 95% of their mean size (0.50 eV without RPBE)", "signs": "agree"}, "formation_energy_eV": {"reaction": "3 CH4(g) + H2O(g) → CH2CHCHO* + 5 H2(g)", "rev-vdW-DF2": 2.46, "r²SCAN+rVV10": 2.6, "optB88-vdW": 2.43, "RPBE": 4.07, "range": "1.64 eV, 57% of their mean size (0.17 eV without RPBE)", "signs": "agree"}, "desorption": {"about": "Whole, by detailed balance with an ideal gas, assuming that every collision sticks with no barrier, on 15 sites a nm². It may react sooner. The adsorbate's atoms vibrate harmonically on a rigid slab, with imaginary modes and those under 50 cm⁻¹ raised to that, which understates the entropy of what is loosely bound.", "°C": [200, 300, 400], "rev-vdW-DF2_zero_point_change_on_adsorbing_eV": 0.04, "free_energy_of_adsorption_at_10_Pa_eV": {"rev-vdW-DF2": [-0.69, -0.4, -0.11], "r²SCAN+rVV10": [-1.12, -0.83, -0.54], "optB88-vdW": [-0.62, -0.33, -0.04], "RPBE": [0.66, 0.96, 1.25]}, "log10_rate_constant_per_s": {"rev-vdW-DF2": [-3.4, 0.5, 3.1], "r²SCAN+rVV10": [-7.9, -3.3, -0.1], "optB88-vdW": [-2.6, 1.1, 3.7], "RPBE": [11.1, 12.4, 13.3], "range": [19.0, 15.7, 13.4], "range_without_RPBE": [5.3, 4.4, 3.8]}}, "in_rev-vdW-DF2": {"bonded": "C to 1 Rh (×3); O to 2 Rh", "bonds_to_the_slab_Å": {"C1–Rh(s)": [2.11], "C4–Rh(s)": [2.24], "C6–Rh(s)": [2.15], "O8–Rh(s)": [2.18, 2.21]}, "own_bonds_Å": {"C1–H2": 1.1, "C1–H3": 1.1, "C1–C4": 1.46, "C4–H5": 1.09, "C4–C6": 1.43, "C6–H7": 1.1, "C6–O8": 1.36}, "bader_charge_e": -0.45, "bader_charges_e": {"C1": -0.1, "H2": 0.04, "H3": 0.04, "C4": -0.07, "H5": 0.06, "C6": 0.5, "H7": 0.06, "O8": -0.97}, "work_function_eV": {"clean": 5.43, "with_it": 4.9}, "d_band_centre_of_the_bonded_atoms_when_clean_eV": -1.77, "largest_move_of_a_slab_atom_Å": 0.14, "wavenumbers_cm-1": "122 128 163 292 309 346 434 523 609 700 818 855 902 960 1018 1120 1192 1329 1379 1411 2963 2998 3032 3048", "poses_and_their_eV_above_it_on_the_structures_mesh": [["C to 1 Rh (×3); O to 2 Rh", 0.0], ["C to 1 Rh (×3); O to 2 Rh", 0.05], ["C to 1 Rh (×2); C to 2 Rh; H to 1 Rh; O to 1 Rh", 0.22], ["C to 1 Rh (×3); O to 2 Rh", 0.23]], "structure_Å": "C1 0.00 0.00 2.15; H2 0.25 1.03 2.42; H3 0.64 -0.73 2.65; C4 -1.42 -0.32 2.20; H5 -1.71 -1.29 2.63; C6 -2.49 0.62 2.07; H7 -3.45 0.40 2.54; O8 -2.29 1.93 1.77; Rh(s) 0.44 -0.21 0.10; Rh(s) -2.27 -0.28 0.12; Rh(s) -3.61 2.16 0.05; Rh(s) -0.94 2.17 0.04"}, "run_times": ["a search for a fragment's poses with the learned potential PET-MAD (72 atoms): 255 s on 16 vCPUs (AMD EPYC).", "relaxations with a learned potential, and not DFT (72 atoms): 13 s on one shared H100.", "rev-vdW-DF2 relaxation of a slab, 6 runs (64 to 72 atoms): 27 to 98 s each on 16 vCPUs (AMD EPYC).", "rev-vdW-DF2 single point on a slab, with a search for lower electronic states, 3 runs (64 to 72 atoms): 21 to 254 s each on 16 vCPUs (AMD EPYC).", "r²SCAN+rVV10 single point on a slab, with a search for lower electronic states, 2 runs (64 to 72 atoms): 103 to 140 s each on 16 vCPUs (AMD EPYC).", "optB88-vdW single point on a slab, with a search for lower electronic states, 2 runs (64 to 72 atoms): 43 to 46 s each on 16 vCPUs (AMD EPYC).", "RPBE single point on a slab, with a search for lower electronic states, 2 runs (64 to 72 atoms): 26 to 37 s each on 16 vCPUs (AMD EPYC).", "rev-vdW-DF2 force constants of an adsorbate by finite differences in the DFT code, 2 runs (72 atoms): 287 to 328 s each on 16 vCPUs (AMD EPYC)."]}